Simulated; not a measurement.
{"formula": "Fe2PtGe", "space_group": "P4/mmm", "property": "magnetocrystalline anisotropy and orbital moments", "method": {"name": "r²SCAN with spin–orbit coupling, in the projected form, by second variation, summed by tetrahedra, without the spins' canting", "program": "dft", "known_error": "On 20 ferromagnetic metals in our tests, given their measured structures and orders, it had the measured easy direction for 16 and the anisotropy constant within a factor of two for 10, but another order can reverse its sign. r²SCAN has no unique form for spins that can tilt. On 60 random magnets with small cells, in the DFT code but with smearing, older PAW data and coarser k-meshes, the spin–orbit part in its multicollinear form, which we trust less, differed from the projected form's by a median of 21%, and had the other sign for 6."}, "notes": ["The anisotropy field is 2K/M, the magnetic hardness is √(K/μ₀M²), and the bound on the energy product is for a coercivity as large as that field.", "With so heavy an element, second variation can be a third off a self-consistent result.", "The anisotropy is for 0 K, and includes the dipolar energy. We haven't tested the orbital moments against measurements.", "The remaining notes are on the crystal's structure and ground state.", "r²SCAN puts the magnetic metals Cr, Fe and Co too low in energy beside many of their compounds, so one that has been made can seem unstable, most of all where that element is among its competing phases.", "r²SCAN can give a metal moments that are too large, or that the real one lacks, and can choose the wrong order."], "values": {"anisotropy_constant_MJ_per_m3": 12.9, "anisotropy_energy_meV_per_magnetic_atom": 2.2, "easy_axis": "c", "direction_is_clear_of_the_k_point_error": true, "anisotropy_field_T": 26, "magnetic_hardness_parameter": 3.26, "bound_on_the_energy_product_kJ_per_m3": 303, "spin_magnetisation_T": 1.23, "orbital_moments_μB": {"spins along c": {"Fe": 0.048, "Pt": -0.001}, "spins along a": {"Fe": 0.057, "Pt": 0.041}}}, "structure": {"cell": {"a": 3.687, "c": 4.001}, "sites": [["Fe", "2e", 0, 0.5, 0.5], ["Pt", "1a", 0, 0, 0], ["Ge", "1c", 0.5, 0.5, 0]], "relaxed_in": "r²SCAN", "starting_structure": "a calculated one from the Alexandria database"}, "ground_state": {"method": "r²SCAN", "program": "dft", "energy_above_hull_meV_per_atom": 86, "magnetic_order": "ferromagnetic"}, "notes_on_the_results": {"notes": ["Spin–orbit coupling is added to the collinear state by second variation. In r²SCAN the spin moments within atomic spheres are Fe 2.98, Pt 0.12, Ge −0.09 μB.", "The easy axis is c. Spins at right angles to it, along a, cost 2.19 meV per magnetic atom more, so K = 12.92 MJ/m³, to within about 0.40 from the k-points and how they are summed.", "In meV per magnetic atom, the energy along a less that along c is made of +2.23 from spin–orbit coupling in second variation with smearing, +0.03 from removing the smearing and −0.07 from the dipolar fields between the atoms (without a sample's shape). Half the change in each element's spin–orbit energy is Fe −0.25, Pt +2.27, Ge −0.04. That splits what two elements cause together equally between them, and would add up to the first part if second order were exact.", "Orbital moments are means over a site's atoms, projected on orthogonalised (Löwdin) atomic orbitals, in second variation, and positive where parallel to the atom's spin.", "The dipolar part is summed over the spin density of the run without spin–orbit coupling. It leaves out each atom's field on itself, taking an atom to be all the points that lie nearest to it. With touching spheres as the atoms, it would be −0.06 meV per magnetic atom, in place of −0.07.", "In its projected form, r²SCAN sees the spin density only along the direction that is being tested, so a tilt of the spins away from that direction has no exchange field. Symmetry lets the spins cant when they lie along some of these directions. The projected form leaves out the energy of that canting, which can exceed the whole anisotropy, and reverse its sign.", "The finest k-mesh has 5,488 points. The directions' energies are summed on it by tetrahedra, which have no smearing but converge more slowly with the k-mesh. The density, the spin and orbital moments and the elements' shares have a Gaussian smearing of 0.1 eV. The PAW data and the cutoff, of 627 eV, are the defaults of the DFT code."]}, "run_times": {"this_property": ["r²SCAN single point (4 atoms, 686 k-points, spin-polarised): 10 s on 4 vCPUs (Intel Xeon).", "NumPy and SciPy, dipolar sum over the spin density: 1 s on 4 vCPUs (Intel Xeon).", "r²SCAN single point with force-theorem magnetic anisotropy, continued from the converged state (4 atoms, 686 k-points, 5,488-point k-mesh for the non-self-consistent bands, spin-polarised): 71 s on 4 vCPUs (Intel Xeon).", "Together these used 5.5 vCPU-minutes."]}}